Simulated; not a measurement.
{"formula": "CuAsS2", "space_group": "Pnma", "property": "phonon spectrum", "method": {"name": "harmonic phonons by finite displacements in r²SCAN+rVV10", "program": "The DFT code for the forces and phonopy 4.13 for the interpolation, with our own scripts for the force constants and sums", "known_error": "In our tests of r²SCAN on insulators without moments, the highest optical frequency at Γ, without any longitudinal shift, was typically 1.3% from the measured one (91 crystals) and the entropy at 298 K 1.2% (62), with nine in ten within about 6 and 4%, but one soft polar mode was 30% too low."}, "notes": ["The force constants are from frozen waves at 8 distinct wavevectors, on a superlattice that is at least 7 Å across.", "The LO–TO splitting is from Born charges and ε∞ found by perturbation theory with r²SCAN.", "The optical frequencies at Γ are without the shift of the longitudinal modes.", "The sums over the modes are given whether or not the crystal survives to each temperature, and leave out anharmonicity and thermal expansion.", "An instability between the calculated wavevectors could be missed, as could a weak one to a uniform strain.", "The Debye temperature is that of a Debye spectrum with the same mean frequency, and can lie far from the usual one, which rests on the sound waves.", "The dispersion's lines are in the reciprocal axes of the conventional cell, and run from Γ up to the wave that doubles the primitive cell. A point with * is interpolated, which is least sure for the lowest branches, and can make a real mode imaginary. At ζ = 0 the longitudinal modes have their shift for that direction. On a superlattice under 10 Å across, a low mode with * can be off by half or more, as one was in our test of HfVGe. Here the interpolation may well make the lowest modes too soft.", "A negative frequency is an imaginary one.", "Wavevectors q are in the reciprocal axes of the conventional cell.", "The remaining notes are on the crystal's structure and ground state.", "r²SCAN+rVV10 puts Cu's and Ag's filled d levels too high, so such a compound's gap is typically 0.6 to 1.1 eV too narrow, and can close."], "caution": "Some of these results are doubtful; see the notes after them.", "structure": {"cell": {"a": 5.885, "b": 3.595, "c": 14.305}, "sites": [["Cu", "4c", 0.2448, 0.25, 0.1765], ["As", "4c", 0.2477, 0.25, 0.9298], ["S", "4c", 0.1208, 0.25, 0.5969], ["S", "4c", 0.3635, 0.25, 0.3265]], "relaxed_in": "r²SCAN+rVV10", "starting_structure": "a calculated one from the Alexandria database"}, "values": {"has_imaginary_modes": false, "highest_frequency_cm-1": 387, "optical_frequencies_at_gamma_cm-1": [41, 45, 45, 53, 56, 58, 77, 78, 78, 80, 82, 85, 94, 125, 131, 152, 152, 155, 156, 163, 169, 184, 191, 195, 197, 200, 202, 207, 223, 264, 264, 281, 281, 284, 288, 316, 319, 328, 330, 348, 349, 374, 375, 375, 377], "highest_longitudinal_frequency_at_gamma_cm-1": 387, "frequencies_at_zone_boundary_cm-1": {"q = (0, 0, 1/2)": [25, 25, 28, 28, 40, 40, 53, 53, 68, 68, 77, 77, 81, 81, 90, 90, 127, 127, 149, 149, 159, 159, 166, 166, 187, 187, 200, 200, 210, 210, 215, 215, 264, 264, 281, 281, 286, 286, 319, 319, 328, 328, 348, 348, 374, 374, 376, 376], "q = (1/2, 0, 0)": [54, 54, 58, 58, 61, 61, 69, 69, 82, 82, 85, 85, 86, 86, 89, 89, 127, 127, 146, 146, 161, 161, 176, 176, 189, 189, 197, 197, 205, 205, 206, 206, 264, 264, 283, 283, 296, 296, 298, 298, 340, 340, 346, 346, 369, 369, 385, 385], "q = (1/2, 0, 1/2)": [55, 55, 58, 58, 60, 60, 70, 70, 82, 82, 85, 85, 86, 86, 88, 88, 127, 127, 142, 142, 165, 165, 175, 175, 189, 189, 197, 197, 205, 205, 206, 206, 264, 264, 283, 283, 296, 296, 298, 298, 340, 340, 345, 345, 369, 369, 384, 384], "q = (0, 1/2, 1/2)": [58, 58, 73, 73, 78, 78, 85, 85, 86, 86, 102, 102, 114, 114, 123, 123, 138, 138, 149, 149, 162, 162, 167, 167, 200, 200, 207, 207, 241, 241, 261, 261, 273, 273, 273, 273, 303, 303, 303, 303, 330, 330, 331, 331, 366, 366, 368, 368], "q = (0, 1/2, 0)": [62, 62, 72, 72, 73, 73, 85, 85, 92, 92, 99, 99, 114, 114, 123, 123, 141, 141, 145, 145, 165, 165, 166, 166, 203, 203, 206, 206, 239, 239, 263, 263, 272, 272, 274, 274, 303, 303, 303, 303, 330, 330, 331, 331, 366, 366, 368, 368], "q = (1/2, 1/2, 0)": [71, 71, 71, 71, 82, 82, 82, 82, 93, 93, 93, 93, 103, 103, 103, 103, 146, 146, 146, 146, 175, 175, 175, 175, 198, 198, 198, 198, 241, 241, 241, 241, 273, 273, 273, 273, 298, 298, 298, 298, 336, 336, 336, 336, 370, 370, 370, 370], "q = (1/2, 1/2, 1/2)": [72, 72, 72, 72, 82, 82, 82, 82, 92, 92, 92, 92, 103, 103, 103, 103, 147, 147, 147, 147, 174, 174, 174, 174, 197, 197, 197, 197, 241, 241, 241, 241, 273, 273, 273, 273, 298, 298, 298, 298, 336, 336, 336, 336, 370, 370, 370, 370]}, "dispersion_cm-1": {"(ζ, 0, 0)": {"ζ = 0": [0, 0, 0, 41, 45, 45, 53, 56, 58, 77, 78, 79, 80, 82, 85, 94, 125, 131, 152, 152, 155, 156, 163, 169, 184, 191, 195, 197, 200, 202, 208, 223, 264, 264, 281, 281, 287, 288, 316, 319, 328, 330, 349, 351, 374, 375, 377, 387], "ζ = 1/4*": [32, 33, 51, 53, 54, 60, 65, 71, 73, 77, 78, 81, 82, 83, 85, 91, 111, 130, 144, 157, 158, 159, 172, 172, 185, 194, 196, 197, 201, 202, 203, 218, 264, 264, 282, 282, 288, 291, 307, 312, 335, 337, 345, 350, 370, 373, 381, 387], "ζ = 1/2": [54, 54, 58, 58, 61, 61, 69, 69, 82, 82, 85, 85, 86, 86, 89, 89, 127, 127, 146, 146, 161, 161, 176, 176, 189, 189, 197, 197, 205, 205, 206, 206, 264, 264, 283, 283, 296, 296, 298, 298, 340, 340, 346, 346, 369, 369, 385, 385]}, "(0, ζ, 0)": {"ζ = 0": [0, 0, 0, 41, 45, 45, 53, 56, 58, 77, 78, 79, 82, 85, 93, 94, 125, 131, 152, 152, 155, 156, 163, 169, 184, 191, 195, 197, 202, 207, 223, 254, 264, 277, 281, 281, 284, 287, 316, 319, 328, 330, 348, 349, 374, 375, 375, 377], "ζ = 1/4*": [-17, 46, 49, 60, 71, 71, 73, 80, 80, 87, 89, 93, 119, 120, 122, 124, 125, 133, 147, 149, 151, 155, 156, 159, 195, 196, 199, 200, 222, 225, 259, 261, 279, 281, 291, 291, 296, 301, 302, 303, 318, 324, 331, 332, 368, 370, 371, 371], "ζ = 1/2": [62, 62, 72, 72, 73, 73, 85, 85, 92, 92, 99, 99, 114, 114, 123, 123, 141, 141, 145, 145, 165, 165, 166, 166, 203, 203, 206, 206, 239, 239, 263, 263, 272, 272, 274, 274, 303, 303, 303, 303, 330, 330, 331, 331, 366, 366, 368, 368]}, "(0, 0, ζ)": {"ζ = 0": [0, 0, 0, 41, 45, 45, 53, 56, 58, 77, 78, 79, 80, 82, 85, 94, 125, 131, 152, 152, 155, 156, 163, 169, 184, 195, 197, 200, 202, 207, 213, 223, 264, 264, 281, 281, 284, 287, 317, 319, 328, 331, 348, 349, 374, 375, 375, 377], "ζ = 1/4*": [13, 15, 21, 36, 38, 50, 53, 55, 59, 76, 77, 78, 81, 82, 87, 93, 125, 130, 149, 150, 157, 159, 163, 168, 185, 191, 198, 202, 206, 208, 212, 221, 264, 264, 281, 281, 285, 287, 318, 320, 328, 330, 348, 349, 374, 375, 375, 377], "ζ = 1/2": [25, 25, 28, 28, 40, 40, 53, 53, 68, 68, 77, 77, 81, 81, 90, 90, 127, 127, 149, 149, 159, 159, 166, 166, 187, 187, 200, 200, 210, 210, 215, 215, 264, 264, 281, 281, 286, 286, 319, 319, 328, 328, 348, 348, 374, 374, 376, 376]}}, "density_of_states": {"bin_width_cm-1": 20, "percent_of_modes": [0, 1, 5, 10, 11, 5, 4, 9, 5, 6, 5, 3, 2, 4, 8, 4, 7, 1, 8, 1]}, "mean_frequency_cm-1": 195, "mean_frequency_by_element_cm-1": {"Cu": 130, "As": 144, "S": 252}, "debye_temperature_of_the_mean_frequency_K": 373, "widest_gap_cm-1": 15, "branch_groups": [{"branches": 24, "range_cm-1": [0, 177], "kinetic_energy_percent": {"Cu": 41, "As": 40, "S": 19}}, {"branches": 20, "range_cm-1": [184, 351], "kinetic_energy_percent": {"S": 81, "Cu": 11}}, {"branches": 4, "range_cm-1": [366, 387], "kinetic_energy_percent": {"S": 80, "As": 19}}], "zero_point_energy_meV_per_atom": 36.2, "vibrational_free_energy_meV_per_atom": {"50 K": 36, "100 K": 32, "200 K": 13, "298 K": -15, "600 K": -144, "1000 K": -374}, "vibrational_entropy_J_per_K_mol_atoms": {"50 K": 4.0, "100 K": 11.1, "200 K": 23.4, "298 K": 32.1, "600 K": 48.7, "1000 K": 61.3}, "isochoric_heat_capacity_J_per_K_mol_atoms": {"50 K": 6.9, "100 K": 14.1, "200 K": 20.7, "298 K": 22.8, "600 K": 24.4, "1000 K": 24.7}, "isochoric_specific_heat_at_298_K_J_per_g_K": 0.45, "mean_on_site_force_constant_N_per_m": {"Cu": 82, "As": 126, "S": 136}, "rms_displacement_along_one_axis_at_298_K_Å": null, "rms_displacement_along_one_axis_at_0_K_Å": null, "rms_displacement_by_axis_at_298_K_Å": null}, "ground_state": {"method": "r²SCAN+rVV10", "program": "dft", "energy_above_hull_meV_per_atom": 47, "magnetic_order": "none"}, "notes_on_the_results": {"notes": ["No mode is imaginary at the wavevectors that were calculated. Between them the interpolation dips to 24i cm⁻¹ in a few modes, which is probably its own error. Calculated directly at q = (0, 1/5, 0), where it gave 24i, the lowest mode is 44 cm⁻¹.", "The zone's boundary is listed only where a wave doubles the cell. The softest mode there has 35% of its kinetic energy on As, 33% on Cu and 32% on S, and moves the atoms mostly along a.", "The displacements are unsettled and may be far off, and the sums at 50 to 200 K are less sure than the rest, since they rest on the longest waves, which the interpolation makes too soft."]}, "run_times": {"this_property": ["r²SCAN+rVV10 single point, 72 runs: from 14 s (16 atoms, 200 k-points) to 3.0 min (80 atoms, 40 k-points) on 16 vCPUs (AMD EPYC), summing to 87 min.", "r²SCAN DFPT permittivity and Born charges with their ground state (16 atoms, 140 k-points, further k-points of its own for the field's response): 96 s on 16 vCPUs (AMD EPYC).", "phonopy, phonon spectrum and thermal properties from given force constants (16 atoms): 5 s on 4 vCPUs (AMD EPYC).", "phonopy, phonon density of states from given force constants (16 atoms): 3 s on 4 vCPUs (AMD EPYC).", "phonopy, phonon dispersion from given force constants (16 atoms): 2 s on 4 vCPUs (AMD EPYC).", "Together these used 24 vCPU-hours."]}}